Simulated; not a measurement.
{"formula": "InGeS3", "space_group": "C2/m", "property": "Seebeck coefficient against doping and temperature", "of": {"carriers": "holes"}, "method": {"name": "Boltzmann equation at a constant relaxation time, on HSE06's bands with spin–orbit coupling, as our own script fitted them to its levels and r²SCAN's", "program": "The DFT code and BoltzTraP2 26.3.1", "known_error": "In our tests on 16 doped crystals with gaps under 1 eV in r²SCAN, it missed 66 measured coefficients by 20 μV/K in the median, and nine in ten by under 70. Our checks add no k-points between the lines that a note describes, so a value can occasionally be off by several times what they show, above all where many bands cross near an edge, as in a supercell."}, "notes": ["Each mass is that of one parabolic band with as many holes and the same conductivity or Seebeck coefficient.", "The values without an axis are for grains of all orientations side by side. In so low a symmetry the axes are the conductivity's principal ones, which are found anew at each doping and temperature.", "While one sign of carrier conducts, the coefficient depends on how the relaxation time changes with energy, and not on its length. The second set of values has scattering in proportion to the density of states, which in doped crystals missed measurements by more, nearly always falling short, and sometimes had the wrong sign.", "The highest power factor is sought among the dopings of 10¹⁷ to 10²¹ per cm³ that give the coefficient the carriers' own sign, and leave the Fermi level within 0.5 eV of the gap.", "Doping only moves the Fermi level in the static crystal's bands, which is crude at 10²¹ per cm³. Phonon drag and polarons are left out, and whether the crystal can be so doped or so heated isn't calculated."], "caution": "The crystal's structure or ground state is in some doubt; see the notes after the results.", "values": {"net_doping_per_cm3": [1e+18, 1e+19, 1e+20, 1e+21], "seebeck_coefficient_microvolt_per_K": {"300 K": [615, 418, 224, 52], "600 K": [680, 482, 284, 90], "900 K": [706, 513, 314, 116]}, "seebeck_coefficient_with_scattering_by_density_of_states_microvolt_per_K": {"300 K": [571, 374, 194, 46], "600 K": [659, 461, 266, 77], "900 K": [672, 497, 299, 103]}, "seebeck_coefficient_by_axis_microvolt_per_K": {"best conducting": {"300 K": [610, 412, 220, 53], "600 K": [680, 482, 284, 95], "900 K": [709, 518, 320, 126]}, "second": {"300 K": [623, 425, 230, 55], "600 K": [684, 485, 287, 90], "900 K": [708, 511, 312, 108]}, "third": {"300 K": [620, 422, 224, 38], "600 K": [669, 470, 271, 70], "900 K": [688, 496, 296, 94]}}, "conductivity_over_relaxation_time_1e18_per_ohm_m_s": {"300 K": [0.023, 0.23, 2.2, 18], "600 K": [0.02, 0.2, 1.9, 16], "900 K": [0.017, 0.17, 1.7, 14]}, "conductivity_over_relaxation_time_by_axis_1e18_per_ohm_m_s": {"best conducting": {"300 K": [0.037, 0.37, 3.5, 28], "600 K": [0.031, 0.31, 3.0, 26], "900 K": [0.027, 0.27, 2.7, 23]}, "second": {"300 K": [0.023, 0.23, 2.3, 20], "600 K": [0.021, 0.21, 2.0, 18], "900 K": [0.018, 0.18, 1.8, 15]}, "third": {"300 K": [0.0086, 0.086, 0.84, 6.2], "600 K": [0.0071, 0.071, 0.69, 5.2], "900 K": [0.0058, 0.058, 0.57, 4.4]}}, "undoped_seebeck_coefficient_microvolt_per_K": {"900 K": -542}, "undoped_seebeck_coefficient_with_scattering_by_density_of_states_microvolt_per_K": {"900 K": -774}, "undoped_seebeck_coefficient_by_axis_microvolt_per_K": {"best conducting": {"900 K": -651}, "second": {"900 K": -300}, "third": {"900 K": -216}}, "undoped_conductivity_over_relaxation_time_1e18_per_ohm_m_s": {"900 K": 0.0022}, "undoped_conductivity_over_relaxation_time_by_axis_1e18_per_ohm_m_s": {"best conducting": {"900 K": 0.0046}, "second": {"900 K": 0.0011}, "third": {"900 K": 0.00071}}, "undoped_carriers_of_each_sign_per_cm3": {"900 K": 2.5e+16}, "fermi_level_below_the_valence_band_top_eV": {"300 K": [-0.12, -0.06, 0.0, 0.13], "600 K": [-0.3, -0.18, -0.05, 0.12], "900 K": [-0.49, -0.31, -0.13, 0.1]}, "conductivity_mass_in_electron_masses": {"300 K": [1.2, 1.2, 1.3, 1.6], "600 K": [1.4, 1.4, 1.5, 1.7], "900 K": [1.7, 1.7, 1.7, 2.0]}, "seebeck_mass_in_electron_masses": {"300 K": [2.6, 2.6, 2.5, 1.7], "600 K": [2.1, 2.1, 2.1, 1.6], "900 K": [1.8, 1.8, 1.8, 1.4]}, "highest_power_factor_over_relaxation_time_1e10_W_per_m_K2_s": {"300 K": 12, "600 K": 20, "900 K": 24}, "doping_at_that_power_factor_per_cm3": {"300 K": 2e+20, "600 K": 3e+20, "900 K": 4e+20}, "seebeck_coefficient_at_that_power_factor_microvolt_per_K": {"300 K": 168, "600 K": 179, "900 K": 185}, "gap_of_these_bands_eV": 1.41}, "structure": {"cell": {"a": 12.357, "b": 3.628, "c": 10.1, "beta": 90.83}, "sites": [["In", "4i", 0.0955, 0, 0.4294], ["Ge", "4i", 0.3999, 0, 0.201], ["S", "4i", 0.1456, 0, 0.9227], ["S", "4i", 0.3097, 0, 0.3903], ["S", "4i", 0.4227, 0, 0.7581]], "relaxed_in": "r²SCAN+rVV10", "starting_structure": "a calculated one from the Alexandria database"}, "ground_state": {"method": "r²SCAN+rVV10", "program": "dft", "energy_above_hull_meV_per_atom": 87, "magnetic_order": "none"}, "notes_on_the_results": {"notes": ["The bands are r²SCAN's, corrected by a fit to HSE06's own levels at 40 k-points. Near the edges the fit misses a point that is left out of it by about 4 meV, on average.", "The bands have a gap of 1.41 eV, against a gap of 0.93 eV in r²SCAN with spin–orbit coupling.", "Within 0.3 eV of their top, the valence bands have maxima at a point near k = (0.01, 0.16, 0) (2 valleys). Here k is in the reciprocal axes of the conventional cell. Valleys with a barrier of under 15 meV between them count as one. Where two bands cross, the interpolation can make the crossing look like a valley.", "The sums count the calculated bands' states within 1.2 eV of the band edges, with BoltzTraP2's limit on the Fermi function's argument (fd._FD_XMAX) set to 60. For the second set, our script finds the mean squared velocity at each energy in bins of 0.005 meV, on up to eight randomly shifted k-meshes.", "BoltzTraP2 interpolated the bands from 1,557 k-points that symmetry leaves distinct, and misses further points near the edges by about 1 meV. The crystal's lattice planes lie up to 10.1 Å apart, so each k-point near a band edge was put on a line of 16 across the zone, at right angles to those planes. As a check, the sums were repeated with lines of half as many, and with a Fourier series that is smoother from one line to the next, each time with other random shifts. That changes the given tables of Seebeck coefficients and conductivities by 1% or less, with a coefficient's size taken as at least 86 μV/K and at most 500.", "At 900 K and light doping, the undoped crystal's own electrons and holes shrink the second set's values. Those values then hang on the gap.", "The undoped values hang on the gap, and the coefficient above all on the assumption that electrons and holes have the same relaxation time. At 900 K they hold only for a perfect crystal, since a real one's defects can outnumber so few carriers. At 300 and 600 K so few carriers cross the gap that they aren't given.", "The remaining notes are on the crystal's structure and ground state.", "The crystal lies 87 meV per atom above another structure of this formula, one from our own calculations in space group R-3.", "At its size, the gap in r²SCAN+rVV10 is typically 20 to 40% too narrow, by our tests, and can be under half the real one."]}, "run_times": {"this_property": ["r²SCAN single point, 2 runs (10 atoms): 7 s (60 k-points) and 12 s (160 k-points) on 4 vCPUs (AMD EPYC).", "r²SCAN single point with band energies (10 atoms, 60 k-points, bands at 106 k-points): 8 s on 16 vCPUs (AMD EPYC).", "r²SCAN single point with band energies, 2 runs (10 atoms, 60 k-points): 12 s (bands at 22 k-points) and 14 s (bands at 26 k-points) on 4 vCPUs (AMD EPYC).", "r²SCAN+SOC single point with band energies, 6 runs (10 atoms, 60 k-points): from 6 s (bands at 7 k-points) to 33 s (bands at 159 k-points) on 16 vCPUs, summing to 1.7 min.", "Gaussian-process model of a hybrid's correction to the bands, 3 runs: 1 s each on 4 vCPUs (AMD EPYC), summing to 3 s.", "HSE06+SOC single point with band energies, 2 runs (10 atoms, 25 k-points, light settings): 50 s (bands at 13 k-points) and 1.9 min (bands at 18 k-points) on 16 vCPUs.", "r²SCAN+SOC single point with band energies, 8 runs (10 atoms, 60 k-points): from 34 s (bands at 143 k-points) to 2.2 min (bands at 142 k-points) on 16 vCPUs (Intel Xeon), summing to 12 min.", "BoltzTraP2, band interpolation and Boltzmann transport, 3 runs (10 atoms, 6 bands): from 12 s (784 irreducible k-points) to 29 s (1,557 irreducible k-points) on 4 vCPUs (AMD EPYC), summing to 64 s.", "BoltzTraP2, band interpolation and search for valleys (10 atoms, 6 bands, 426 irreducible k-points): 5 s on 4 vCPUs (AMD EPYC).", "Together these used 4.6 vCPU-hours."]}}